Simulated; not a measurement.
{"formula": "PdBiSb", "space_group": "Pmn2_1", "property": "electric field gradients and quadrupole couplings", "method": {"name": "r²SCAN+rVV10", "program": "our DFT code", "known_error": "In our tests on 74 crystals, 83 quadrupole couplings of various elements lay typically 10% from the measured ones, and within 25% four times in five, though small ones can be far off."}, "notes": ["The gradients are for atoms at rest. Vzz is the tensor's principal value of largest size. A coupling is the size of eQVzz/h, for the isotope's tabulated quadrupole moment Q (Stone, IAEA, INDC(NDS)-0833, 2021, and for Bi arXiv:2503.19488). The gradients are calculated with harder PAW data than usual, which can change the gradients at elements other than Bi by about a tenth.", "Spin–orbit coupling is left out, which can move the gradients at and beside Bi and Sb. In our tests it moved some heavy elements' by next to nothing, and Bi's in Bi₂Se₃ by over half.", "The gradient at Pd is what is left of large parts that cancel. In our repeats of gradients over 0.3 × 10²¹ V/m² that passed our other checks, our DFT code's and VASP's sizes differed by over a quarter at 3 of 36 sites of Pd and 12 of 55 of Pt."], "caution": "Some of these results are doubtful; see the notes after them.", "structure": {"cell": {"a": 4.098, "b": 5.436, "c": 6.723}, "sites": [["Pd", "2a", 0, 0.2328, 0], ["Bi", "2a", 0, 0.4639, 0.3644], ["Sb", "2a", 0, 0.0363, 0.6398]], "relaxed_in": "r²SCAN+rVV10", "starting_structure": "a calculated one from the Alexandria database"}, "values": {"sites": {"Pd": {"Vzz_1e21_V_per_m2": -0.73, "asymmetry": 0.06, "isotope": "105Pd", "quadrupole_coupling_size_MHz": 11.6, "highest_NQR_line_MHz": 3.49}, "Bi": {"Vzz_1e21_V_per_m2": 15.3, "asymmetry": 0.32, "Vzz_axis": "towards a neighbouring Sb", "isotope": "209Bi", "quadrupole_coupling_size_MHz": 156, "highest_NQR_line_MHz": 25.8}, "Sb": {"Vzz_1e21_V_per_m2": 7.19, "asymmetry": 0.4, "isotope": "121Sb", "quadrupole_coupling_size_MHz": 94.4, "highest_NQR_line_MHz": 27.5}}}, "ground_state": {"method": "r²SCAN+rVV10", "program": "our DFT code", "energy_above_hull_meV_per_atom": 17, "magnetic_order": "none"}, "notes_on_the_results": {"notes": ["By Löwdin's projections, Bi's p orbital along the axis of Vzz holds 0.97 electrons, and the two across it 1.09 each on average. These counts move charge from anions to cations, so they compare only between sites with like neighbours, and to about 0.03 electron. In our tests an imbalance of under 0.2 electron followed the gradient poorly.", "At Pd and Sb, a coarser mesh of k-points may change the gradient by up to a quarter, or by 0.04 × 10²¹ V/m² where it is small."]}, "run_times": {"this_property": ["Our DFT code, r²SCAN+rVV10 single point with electric field gradients, 2 runs (6 atoms, 800 eV cutoff): 64 s (1,232 k-points) and 84 s (2,574 k-points) on 16 vCPUs (Intel Xeon).", "Our DFT code, r²SCAN+rVV10 single point (6 atoms, 600 k-points): 67 s on 4 vCPUs (Intel Xeon).", "Together these used 44 vCPU-minutes."]}}